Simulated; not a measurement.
{"formula": "Sr3O(OH)4", "space_group": "P-3m1", "property": "Bader charges", "method": {"name": "r²SCAN+rVV10, with Bader's analysis of the density", "program": "our DFT code", "known_error": "In our tests on over 100 crystals, our DFT code's and VASP's mean charges of an element differed by 0.01 e in the median, and by about 0.3 e at most, in perchlorates, where our DFT code's match a calculation with all the electrons."}, "notes": ["Sites are numbered by element in the order of the structure's list, and are given only where an element's atoms differ by 0.05 e or more.", "A Bader charge is not an oxidation state: in a salt it's usually smaller, and in an alloy it also counts how the atoms share the space.", "Our own script averages the atoms' charges, and gives any maximum of the density on a bond between two like atoms of a non-metal or metalloid to those atoms.", "The remaining notes are on the crystal's structure and ground state.", "The gap in r²SCAN+rVV10 is typically 20 to 30% too narrow, by our tests."], "values": {"mean_charges_e": {"Sr": 1.61, "O": -1.4, "H": 0.54}, "charges_of_unlike_sites_e": {"Sr1": 1.64, "Sr2": 1.59, "O1": -1.53, "O2": -1.35, "O3": -1.37}, "mean_basin_volumes_Å3": {"Sr": 17.3, "O": 19.5, "H": 3.1}}, "structure": {"cell": {"a": 3.771, "c": 13.155}, "sites": [["Sr", "1a", 0, 0, 0], ["Sr", "2d", "1/3", "2/3", 0.3889], ["O", "1b", 0, 0, 0.5], ["O", "2d", "1/3", "2/3", 0.0927], ["O", "2d", "1/3", "2/3", 0.7048], ["H", "2d", "1/3", "2/3", 0.1657], ["H", "2d", "1/3", "2/3", 0.7781]], "relaxed_in": "r²SCAN+rVV10", "starting_structure": "a calculated one, made by putting other elements into a structure from the Materials Project or the Crystallography Open Database and relaxing it with the learned potential PET-OMat"}, "ground_state": {"method": "r²SCAN+rVV10", "program": "our DFT code", "energy_above_hull_meV_per_atom": 40, "magnetic_order": "none"}, "run_times": {"this_property": ["Our DFT code, r²SCAN+rVV10 single point with Bader charges (12 atoms, 300 k-points): 12 s on 4 vCPUs (Intel Xeon)."]}}